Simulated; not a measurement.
{"formula": "Ga3AsS3", "space_group": "Cm", "property": "Seebeck coefficient against doping and temperature", "of": {"carriers": "holes"}, "method": {"name": "Boltzmann equation at a constant relaxation time, on HSE06's bands with spin–orbit coupling, as our own script fitted them to its levels and r²SCAN's", "program": "The DFT code and BoltzTraP2 26.3.1", "known_error": "In our only tests with gaps over 1 eV in r²SCAN, on three oxides and TiCoSb, whose gaps reach 2.2 eV, it fell short of all 14 measured coefficients, typically by a third."}, "notes": ["BoltzTraP2 interpolated the bands from 526 k-points that symmetry leaves distinct, and misses further points near the edges by about 1 meV.", "Each mass is that of one parabolic band with as many holes and the same conductivity or Seebeck coefficient.", "While one sign of carrier conducts, the coefficient depends on how the relaxation time changes with energy, and not on its length. The second set of values has scattering in proportion to the density of states, which in doped crystals missed measurements by more, nearly always falling short, and sometimes had the wrong sign.", "The highest power factor is sought among the dopings of 10¹⁷ to 10²¹ per cm³ that give the coefficient the carriers' own sign, and leave the Fermi level within 0.5 eV of the gap.", "Doping only moves the Fermi level in the static crystal's bands, which is crude at 10²¹ per cm³. Phonon drag and polarons are left out, and whether the crystal can be so doped or so heated isn't calculated.", "The remaining notes are on the crystal's structure and ground state.", "The gap in r²SCAN is typically 20 to 30% too narrow, by our tests."], "caution": "Some of these results are doubtful; see the notes after them.", "structure": {"cell": {"a": 12.757, "b": 3.783, "c": 6.638, "beta": 99.28}, "sites": [["Ga", "2a", 0, 0, 0], ["Ga", "2a", 0.2238, 0, 0.7624], ["Ga", "2a", 0.4926, 0, 0.4969], ["As", "2a", 0.418, 0, 0.8096], ["S", "2a", 0.1756, 0, 0.0666], ["S", "2a", 0.6749, 0, 0.5527], ["S", "2a", 0.9311, 0, 0.3077]], "relaxed_in": "r²SCAN", "starting_structure": "a calculated one, made by putting other elements into a structure from the Materials Project or the Crystallography Open Database and relaxing it with the learned potential PET-OMat"}, "values": {"net_doping_per_cm3": [1e+18, 1e+19, 1e+20, 1e+21], "seebeck_coefficient_microvolt_per_K": {"300 K": [540, 343, 161, 31], "600 K": [625, 427, 233, 59], "900 K": [665, 467, 270, 80]}, "seebeck_coefficient_with_scattering_by_density_of_states_microvolt_per_K": {"300 K": [483, 288, 116, 26], "600 K": [580, 383, 195, 51], "900 K": [633, 435, 242, 73]}, "seebeck_coefficient_by_axis_microvolt_per_K": {"best conducting": {"300 K": [541, 344, 162, 33], "600 K": [627, 429, 236, 62], "900 K": [668, 470, 273, 84]}, "second": {"300 K": [528, 331, 149, 9], "600 K": [603, 405, 210, 21], "900 K": [634, 436, 238, 32]}, "third": {"300 K": [547, 350, 161, 17], "600 K": [619, 421, 225, 29], "900 K": [648, 449, 250, 40]}}, "conductivity_over_relaxation_time_1e18_per_ohm_m_s": {"300 K": [0.047, 0.46, 4.5, 35], "600 K": [0.042, 0.42, 4.1, 33], "900 K": [0.039, 0.39, 3.8, 31]}, "conductivity_over_relaxation_time_by_axis_1e18_per_ohm_m_s": {"best conducting": {"300 K": [0.12, 1.2, 12, 96], "600 K": [0.11, 1.1, 11, 92], "900 K": [0.1, 1.0, 10, 86]}, "second": {"300 K": [0.014, 0.14, 1.3, 6.7], "600 K": [0.011, 0.11, 1.1, 5.9], "900 K": [0.0091, 0.09, 0.86, 5.1]}, "third": {"300 K": [0.0043, 0.043, 0.43, 3.0], "600 K": [0.004, 0.04, 0.38, 2.6], "900 K": [0.0034, 0.034, 0.33, 2.2]}}, "undoped_seebeck_coefficient_microvolt_per_K": {"900 K": -480}, "undoped_seebeck_coefficient_with_scattering_by_density_of_states_microvolt_per_K": {"900 K": -936}, "undoped_seebeck_coefficient_by_axis_microvolt_per_K": {"best conducting": {"900 K": -149}, "second": {"900 K": -1035}, "third": {"900 K": -670}}, "undoped_conductivity_over_relaxation_time_1e18_per_ohm_m_s": {"900 K": 0.00011}, "undoped_conductivity_over_relaxation_time_by_axis_1e18_per_ohm_m_s": {"best conducting": {"900 K": 0.0002}, "second": {"900 K": 0.0001}, "third": {"900 K": 4e-05}}, "undoped_carriers_of_each_sign_per_cm3": {"900 K": 790000000000000.0}, "fermi_level_below_the_valence_band_top_eV": {"300 K": [-0.1, -0.04, 0.04, 0.23], "600 K": [-0.25, -0.13, 0.0, 0.23], "900 K": [-0.43, -0.25, -0.06, 0.22]}, "conductivity_mass_in_electron_masses": {"300 K": [0.61, 0.61, 0.63, 0.8], "600 K": [0.67, 0.67, 0.68, 0.84], "900 K": [0.73, 0.73, 0.75, 0.91]}, "seebeck_mass_in_electron_masses": {"300 K": [1.4, 1.4, 1.5, 1.0], "600 K": [1.4, 1.4, 1.4, 1.0], "900 K": [1.3, 1.3, 1.2, 0.93]}, "highest_power_factor_over_relaxation_time_1e10_W_per_m_K2_s": {"300 K": 12, "600 K": 26, "900 K": 34}, "doping_at_that_power_factor_per_cm3": {"300 K": 1e+20, "600 K": 2e+20, "900 K": 3e+20}, "seebeck_coefficient_at_that_power_factor_microvolt_per_K": {"300 K": 138, "600 K": 163, "900 K": 176}, "gap_of_these_bands_eV": 1.76}, "ground_state": {"method": "r²SCAN", "program": "dft", "energy_above_hull_meV_per_atom": 22, "magnetic_order": "none"}, "notes_on_the_results": {"notes": ["The bands are r²SCAN's, corrected by a fit to HSE06's own levels at 55 k-points. Near the edges the fit misses a point that is left out of it by about 1 meV, on average.", "The bands have a gap of 1.76 eV, against a gap of 1.21 eV in r²SCAN with spin–orbit coupling.", "Within 0.3 eV of their top, the valence bands have maxima at the zone-boundary point k = (1, 0, 0) (one valley). Here k is in the reciprocal axes of the conventional cell. Valleys with a barrier of under 15 meV between them count as one.", "The undoped values hang on the gap, and the coefficient above all on the assumption that electrons and holes have the same relaxation time. At 900 K they hold only for a perfect crystal, since a real one's defects can outnumber so few carriers. At 900 K the coefficient can be tens of μV/K off, since the sums count no state over 18 kT from the Fermi level. At 300 and 600 K the gap is too wide for the sums to give them.", "The values without an axis are for grains of all orientations side by side. In so low a symmetry the axes are the conductivity's principal ones, which are found anew at each doping and temperature. It can conduct under 5% as well along the third as it does at best, so the coefficient there is of little use."]}, "run_times": {"this_property": ["r²SCAN+SOC single point with band energies, 8 runs (7 atoms, 72 k-points): from 8 s (bands at 8 k-points) to 27 s (bands at 127 k-points) on 16 vCPUs (AMD EPYC), summing to 2.2 min.", "Gaussian-process model of a hybrid's correction to the bands, 3 runs: 2 s each on 4 vCPUs (AMD EPYC), summing to 6 s.", "HSE06+SOC single point with band energies, 2 runs (7 atoms, 36 k-points, light settings): 87 s (bands at 23 k-points) and 1.8 min (bands at 19 k-points) on 16 vCPUs.", "BoltzTraP2, band interpolation and Boltzmann transport (7 atoms, 14 bands, 526 irreducible k-points): 39 s on 4 vCPUs (AMD EPYC).", "BoltzTraP2, band interpolation and search for valleys (7 atoms, 14 bands, 526 irreducible k-points): 26 s on 4 vCPUs (AMD EPYC).", "Together these used 92 vCPU-minutes."]}}